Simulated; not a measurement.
{"formula": "Gd3Rh2Ag", "space_group": "P4/mmm", "property": "electric field gradients and quadrupole couplings", "method": {"name": "r²SCAN", "program": "dft", "known_error": "In our tests on 74 crystals, none a known magnet or with a U, 83 quadrupole couplings lay typically 10% from the measured ones, but small ones can be far off, and in four salts with nearly degenerate d orbitals Fe's Mössbauer splittings were mostly 1.6 to 3 times too large."}, "notes": ["The gradients are for atoms at rest. Vzz is the tensor's principal value of largest size. A coupling is the size of eQVzz/h, for the isotope's tabulated quadrupole moment Q (Stone, IAEA, INDC(NDS)-0833, 2021). A site's number counts its element's sites in the structure's order.", "Spin–orbit coupling is left out, which can move the gradients at and beside Gd. In our tests it moved some heavy elements' by next to nothing, and Bi's in Bi₂Se₃ by over half.", "The gradient at Gd1 and Gd2 is less sure than the known error says: in our tests on three metals, Gd's was 0.4 to 1.6 times the measured one.", "The gradients are those of the magnetic state, whose order, uneven filling of the orbitals or slight distortion can give a site a gradient or an asymmetry that the structure's symmetry forbids. Where it makes a site's atoms differ, the largest is given. An NQR line leaves out the hyperfine field of that order, which would split it.", "The remaining notes are on the crystal's structure and ground state.", "r²SCAN can choose the wrong magnetic order in a metal."], "caution": "Some of these results are doubtful; see the notes after them.", "structure": {"cell": {"a": 3.468, "c": 10.871}, "sites": [["Gd", "1a", 0, 0, 0], ["Gd", "2g", 0, 0, 0.3139], ["Rh", "2h", 0.5, 0.5, 0.1615], ["Ag", "1d", 0.5, 0.5, 0.5]], "relaxed_in": "r²SCAN", "starting_structure": "a guess, made by putting other elements into another crystal's structure, and relaxing or resizing it with learned potentials"}, "values": {"sites": {"Gd1": {"Vzz_1e21_V_per_m2": -0.43, "asymmetry": 0.0, "Vzz_axis": "along c", "isotope": "155Gd", "quadrupole_coupling_size_MHz": 13.1, "highest_NQR_line_MHz": 6.56}, "Gd2": {"Vzz_1e21_V_per_m2": -2.38, "asymmetry": 0.0, "Vzz_axis": "along c", "isotope": "155Gd", "quadrupole_coupling_size_MHz": 73.1, "highest_NQR_line_MHz": 36.6}, "Rh": {"Vzz_1e21_V_per_m2": null}, "Ag": {"Vzz_1e21_V_per_m2": 1.96, "asymmetry": 0.0}}}, "ground_state": {"method": "r²SCAN", "program": "dft", "energy_above_hull_meV_per_atom": 0, "magnetic_order": "ferromagnetic", "kind_of_order_is_decided_in_this_method": false}, "notes_on_the_results": {"notes": ["In 10²¹ V/m², Vzz comes out as −0.11 (asymmetry 0.00) at Rh. That isn't given as a value, since it changes much with the k-points.", "At Gd1, a coarser mesh of k-points changes the gradient by 15%.", "At Ag, a coarser mesh of k-points may change the gradient by up to a quarter, or by 0.04 × 10²¹ V/m² where it is small.", "The remaining notes are on the crystal's structure and ground state.", "The magnetic order is undecided, since the lowest states are too close to rank with confidence."]}, "run_times": {"this_property": ["r²SCAN single point with electric field gradients, 2 runs (6 atoms, spin-polarised): 52 s (1,352 k-points) and 89 s (2,890 k-points) on 16 vCPUs (Intel Xeon)."]}}